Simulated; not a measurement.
{"formula": "K5H4Br", "space_group": "R-3m", "property": "orbital make-up of the electronic states", "method": {"name": "r²SCAN+rVV10, with Löwdin's projections of the states", "program": "our DFT code", "known_error": "In our tests on 61 crystals, our DFT code and VASP agreed within 0.05 eV on a centre and 1 point on a share nine times in ten, but another choice of orbitals often changes a share by 10 to 60% of itself, and typically moves a centre by 0.1 eV, or by 0.3 for an early metal's d and 0.7 for a metal's p."}, "notes": ["Our DFT code projects the states on free atoms' orbitals, made orthogonal by Löwdin's method, and our own script averages over energy, so counts and shares are approximate.", "A shell's centre is the mean energy of the middle 80% of its filled states, over all its element's atoms, and its marks are the means around their 10% and 90% points. Its count includes its share of the bonds, so a formally empty shell has one too.", "Energies are from the valence-band top, and states are counted down to −12 eV, or −17 for K 3p and Br 4p. A shell may have gaps between its marks, so its centre is a mean and needn't be a level. Weight in a distant band can pull a mark far out, and the centre too.", "The shares of the highest filled and the lowest empty state are means over any states that are degenerate with them. Those within 0.3 eV can differ, since a flatter band nearby can outweigh that state.", "These states are calculated without spin–orbit coupling, which would split Br 4p.", "The remaining notes are on the crystal's structure and ground state.", "The gap in r²SCAN+rVV10 is typically 20 to 30% too narrow, by our tests."], "caution": "Some of these results are doubtful; see the notes after them.", "structure": {"cell": {"a": 4.125, "c": 50.647}, "sites": [["K", "3a", 0, 0, 0], ["K", "6c", 0, 0, 0.2083], ["K", "6c", 0, 0, 0.3957], ["H", "6c", 0, 0, 0.0937], ["H", "6c", 0, 0, 0.3021], ["Br", "3b", 0, 0, 0.5]], "relaxed_in": "r²SCAN+rVV10", "starting_structure": "a calculated one from the Alexandria database"}, "values": {"filled_shells": {"K 3p": {"electrons_per_atom": 6.0, "centre_eV": -12.78, "lower_mark_eV": -13.0, "upper_mark_eV": -12.6}, "H 1s": {"electrons_per_atom": 1.6, "centre_eV": -0.24, "lower_mark_eV": -0.8, "upper_mark_eV": -0.1}, "Br 4p": {"electrons_per_atom": 5.8, "centre_eV": -1.71, "lower_mark_eV": -2.2, "upper_mark_eV": -1.1}}, "shares_within_0.3_eV_of_the_valence_band_top_percent": {"H 1s": 89, "Br 4p": 1, "the rest": 10}, "shares_within_0.3_eV_of_the_conduction_band_bottom_percent": {"H 1s": 2, "the rest": 97}, "shares_of_the_highest_filled_state_percent": {"H 1s": 81, "Br 4p": 5, "the rest": 14}, "shares_of_the_lowest_empty_state_percent": {"H 1s": 1, "the rest": 99}}, "ground_state": {"method": "r²SCAN+rVV10", "program": "our DFT code", "energy_above_hull_meV_per_atom": 19, "magnetic_order": "none"}, "notes_on_the_results": {"notes": ["The highest energy at which K 3p holds most of the states is −12.39 eV, and the next band begins 10.00 eV above that.", "The rest of the states lies in shells that aren't named, such as most elements' outer s, or in no orbital, as between the atoms. At the conduction-band bottom it is so large that the named shells are a poor description. Most metals' empty p shells aren't projected on, so their neighbours' counts and shares take in part of that weight."]}, "run_times": {"this_property": ["Our DFT code, r²SCAN+rVV10 single point with density of states (10 atoms, 7×7×7 k-mesh, 16×16×16 k-mesh for the density of states): 27 s on 16 vCPUs (Intel Xeon)."]}}